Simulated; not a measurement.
{"formula": "Nb3Se5Cl7", "space_group": "P2_1/m", "property": "the band gap in LAK, TASK, mTASK or HLE17, semilocal stand-ins for a hybrid", "method": {"name": "a meta-GGA made for gaps, starting from the crystal as relaxed in r²SCAN+rVV10", "program": "VASP 6.6.1", "settings": {"functional": "mTASK"}, "run_in": "mTASK", "in_general": "Each meta-GGA is self-consistent on the ground state's structure and magnetic order, without spin–orbit coupling. Against measured gaps, our mean signed errors for s–p semiconductors and for insulators over 4.5 eV were: TASK +0.1 and −0.5 eV, mTASK +0.4 and +0.5, LAK −0.2 and −2.4, HLE17 −0.3 and −1.7, and r²SCAN −0.6 and −2.5. All were low for oxides with empty d shells, and TASK averaged −0.7 in oxides and fluorides. VASP gives the levels, and our own scripts find the band edges. Any check in GPAW calls Libxc through a wrapper of our own for LAK and HLE17, and makes some of its PAW files afresh."}, "values": {"band_gap_in_mTASK_in_eV": 1.72, "excess_of_the_least_direct_gap_over_the_band_gap_in_mTASK_in_eV": 0.03}, "structure": {"cell": {"a": 7.62, "b": 12.661, "c": 8.093, "beta": 106.88}, "sites": [["Nb", "2e", 0.0958, 0.25, 0.018], ["Nb", "4f", 0.4769, 0.1096, 0.4405], ["Se", "2e", 0.0719, 0.25, 0.7322], ["Se", "4f", 0.2112, 0.5298, 0.3728], ["Se", "4f", 0.3131, 0.026, 0.6548], ["Cl", "2e", 0.2103, 0.25, 0.3713], ["Cl", "2e", 0.5547, 0.25, 0.6833], ["Cl", "2e", 0.6754, 0.25, 0.3525], ["Cl", "4f", 0.1078, 0.6171, 0.9613], ["Cl", "4f", 0.3526, 0.1169, 0.0984]], "relaxed_in": "r²SCAN+rVV10", "starting_structure": "a measured one from the Crystallography Open Database"}, "notes_on_the_results": {"notes": ["Band gap in mTASK, by VASP, on the structure that r²SCAN+rVV10 gave: 1.72 eV, indirect, from the zone-boundary point k = (0.5, 0, 0) to the zone-boundary point k = (0, 0, 0.5). The least direct gap is 1.75 eV, at the zone-boundary point k = (0.5, 0, 0). Here k is in the reciprocal axes of the conventional cell.", "Band gap in r²SCAN+rVV10 itself, by our DFT code in the ground state: 1.25 eV, indirect, from the zone-boundary point k = (0.5, 0, 0) to the zone-boundary point k = (0, 0, 0.5)."]}, "run_times": {"this_calculation": ["VASP, mTASK ground state and band-edge search (30 atoms, 12 k-points): 25 min on 16 vCPUs (AMD EPYC)."]}}